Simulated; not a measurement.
{"formula": "NaHgAuSe2", "space_group": "Pccm", "property": "band gap", "method": {"name": "HSE06, without phonons or spin–orbit coupling, but for the values that name the coupling", "program": "dft", "known_error": "In our tests on 150 semiconductors to which it gave 1 to 4 eV, HSE06 missed the measured gap by 0.3 eV on average, and was up to about 1 eV too narrow in ionic ones."}, "notes": ["HSE06's band edges were sought on its k-mesh, at points where the ground state's bands lie at or near their edges, and where its own levels pointed to a narrower gap. So a place that symmetry doesn't fix is usually taken from those bands, and is only rough.", "The change that spin–orbit coupling makes to the gap is from HSE06 made self-consistent with it.", "In our tests on 16 gaps under 4 eV, HSE06 with the coupling was 0.2 eV narrower than measured on average, and it can be 1 eV narrower in an ionic crystal.", "Coordinates of k are in the reciprocal axes of the conventional cell."], "structure": {"cell": {"a": 5.133, "b": 6.685, "c": 7.413}, "sites": [["Na", "2e", 0, 0, 0.25], ["Hg", "2h", 0.5, 0.5, 0.25], ["Au", "2d", 0.5, 0, 0], ["Se", "4q", 0.2223, 0.2948, 0]], "relaxed_in": "r²SCAN+rVV10", "starting_structure": "a calculated one from the Alexandria database"}, "values": {"band_gap_eV": 2.04, "gap_type": "indirect", "valence_top_at": "zone-boundary point k = (0.5, 0.5, 0)", "conduction_bottom_at": "Γ", "least_direct_gap_eV": 2.29, "least_direct_gap_at": "near k = (0.5, 0.5, 0.43)", "band_gap_with_spin_orbit_eV": 1.97, "least_direct_gap_with_spin_orbit_eV": 2.26}, "ground_state": {"method": "r²SCAN+rVV10", "program": "dft", "energy_above_hull_meV_per_atom": 44, "band_gap_eV": 1.49, "band_gap_with_spin_orbit_eV": 1.43, "magnetic_order": "none"}, "notes_on_the_results": {"notes": ["The remaining notes are on the crystal's structure and ground state.", "The crystal's relaxation began in space group P2/c with 10 atoms in the primitive cell, and ended within 0.03 Å of the higher symmetry of space group Pccm."]}, "run_times": {"this_property": ["HSE06 single point with band energies, 2 runs (10 atoms): 19 s (16 k-points, bands at 2 k-points) and 61 s (72 k-points, bands at 6 k-points) on 16 vCPUs (Intel Xeon).", "HSE06+SOC single point with band energies (10 atoms, 16 k-points, bands at 2 k-points): 1.8 min on 16 vCPUs (Intel Xeon).", "Together these used 51 vCPU-minutes."]}}